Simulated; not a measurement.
{"case": "Se in place of Ge at the interface of GaAs on Ge(001)", "method": "The results below are calculated by density functional theory, and not measured. Each follows the name of its functional. The learned potential PET-MAD relaxed 133 starting structures. From its lowest, undistorted sites, forms found in other regions and displacements of the best, r²SCAN in our DFT code (PAW, 500 eV, Gaussian smearing of 0.1 eV) relaxed 16 to 0.02 eV/Å on a shifted 3×3 k-mesh, and gave the listed sites' values on 7×7. The cell keeps the clean superlattice's size. HSE06, also in our DFT code, ran on the whole cell at r²SCAN's structures. Its value is its difference from r²SCAN on 2×2, added to r²SCAN's. Taking that on 2×2 with another shift instead moves the energies and shifts that are given by up to 0.06 eV. Band edges are the bulk crystal's in the same functional, placed in the cell by the potential at its atoms. For the lower density, only each region's lowest site, and any undistorted rival of a distorted one, were relaxed again by r²SCAN in a wider cell, with spin where they had it and values on 4×4. The meshes leave a change of under about 0.03 eV between the densities unresolved. A site has spin only where a moment is given. Nothing has spin–orbit coupling.", "check_against_measurements": "Eight partition energies, of B, P and As between Si or Ge and SiGe and of Be and Zn at junctions on GaAs and InP, were compared with values worked out from measured concentrations, after scaling to the measured alloy where that differed. r²SCAN had the preferred side right in all eight and missed them by 0.05 eV (root mean square), and HSE06 by 0.07 eV, against 0.12 eV for guessing no preference. Arsenic was tested only against Ge, and the values on Si are means over two ordered alloys, of which that with 25% Ge gave P no preference. No measurement tested the segregation energies to the interface itself, the shifts, the offsets, any interstitial, any other dopant or host, or any other sort of junction.", "numerical_checks": "In 13 cases at such junctions, r²SCAN single points in VASP came within 0.02 eV of our DFT code's for one segregation energy each and any shift, and a finer k-mesh moved those by up to 0.02 eV. A longer search found no lower site for that energy. In eight more, with Li, Na, Cu, Br, Tl, Pb, Sc and Cd, r²SCAN in VASP came within 0.03 eV.", "limits": "This is one ordered interface at 0 K, with one dopant atom in each cell. It has no steps, dislocations, vacancies, clusters or second phases, which can dominate a real sample, and nothing tests whether so much of the dopant would dissolve.", "interface": "Calculated figures here are r²SCAN's, unless another method is named. The cell is a coherent (001) superlattice of 28 Å of Ge and 28 Å of GaAs, in the diamond and zinc-blende structures, at r²SCAN's lattice constant of Ge (a = 5.676 Å). The GaAs is stretched by 0.2% in the plane. Each interface has one plane of Ge and Ga in a chequered pattern, between a plane of Ge and one of As, which keeps it neutral. In r²SCAN the clean cell has a gap of only 0.23 eV on a k-mesh through Γ, so a small shift of the bands can move charge between the layers. The atoms and the period were relaxed in r²SCAN from the ideal lattice's sites. No other arrangement was tried, and there are no dislocations.", "definitions": "The segregation energy is that of the cell with Se on the lowest site found at the interface, less that with it on the lowest found in one side's interior, both in place of Ge. It is negative where the dopant prefers the interface, which reaches from about 3.5 Å under the boundary to 3.6 Å over it. The boundary is the height at which Ge, below, meets GaAs. The energies in sites count from that lowest site at the interface. Every cell is neutral and has one dopant, so in an interior too the dopants form a sheet. Its carriers can pass to the other side, 1 to 2 nm away, so that reference isn't a bulk crystal's at a set Fermi level. The shift is the rise that the dopant gives to the bands of GaAs against those of Ge, from the electrostatic potential at each side's deep atoms, followed along its slope to the boundary. Only one of the cell's two interfaces is doped. An offset is the edge of GaAs less that of Ge. Se was also tried as an interstitial, with DFT only where the potential put that near the lowest. Sites that replace different atoms are compared at the chemical potentials that the crystals Ge and GaAs set. It wasn't tried in place of Ga or As, where it may lie lower.", "warnings": ["Some of these results are doubtful; see the notes after them."], "dopant_density_in_1e14_per_cm2": 1.55, "segregation_energy_eV": {"from the interior of Ge": {"r2SCAN": -0.37, "HSE06": -0.5}}, "band_offset_shift_eV": {"r2SCAN": 0.37, "HSE06": 0.4}, "lowest_site_at_the_interface": {"relaxed_in": "r2SCAN", "place": "the second atomic layer of Ge", "sort": "in place of Ge", "height_over_the_boundary_A": -2.0, "neighbours": "2 Ge at 2.48 Å and 1 Ga at 2.53 Å", "replaces_atom": 73, "moved_off_that_site_A": 1.0}, "band_offsets_eV": {"r2SCAN": {"clean": {"valence": -0.75, "conduction": -0.16}, "doped": {"valence": -0.38, "conduction": 0.21}}, "HSE06": {"clean": {"valence": -0.8, "conduction": -0.23}, "doped": {"valence": -0.4, "conduction": 0.17}}}, "at_a_lower_density_in_r2SCAN": {"dopant_density_in_1e14_per_cm2": 0.78, "segregation_energy_eV": {"from the interior of Ge": -0.41}, "band_offset_shift_eV": 0.19, "neighbours_at_the_interface": "2 Ge at 2.47 Å and 1 Ga at 2.51 Å"}, "sites": [{"relaxed_in": "r2SCAN", "place": "the interior of Ge", "sort": "in place of Ge", "height_over_the_boundary_A": -15.6, "neighbours": "4 Ge at 2.62 to 2.63 Å", "replaces_atom": 33, "counts_as_the_interface": false, "energy_eV": {"r2SCAN": 0.37, "HSE06": 0.5}}, {"relaxed_in": "r2SCAN", "place": "the seventh atomic layer of Ge", "sort": "in place of Ge", "height_over_the_boundary_A": -8.5, "neighbours": "4 Ge at 2.63 Å", "replaces_atom": 53, "counts_as_the_interface": false, "energy_eV": {"r2SCAN": 0.36}}, {"relaxed_in": "r2SCAN", "place": "the third atomic layer of Ge", "sort": "in place of Ge", "height_over_the_boundary_A": -2.8, "neighbours": "4 Ge at 2.62 to 2.63 Å", "replaces_atom": 69, "counts_as_the_interface": true, "energy_eV": {"r2SCAN": 0.37}, "band_offset_shift_eV": {"r2SCAN": null}}, {"relaxed_in": "r2SCAN", "place": "the second atomic layer of Ge", "sort": "in place of Ge", "height_over_the_boundary_A": -2.0, "neighbours": "2 Ge at 2.48 Å and 1 Ga at 2.53 Å", "replaces_atom": 73, "moved_off_that_site_A": 1.0, "counts_as_the_interface": true, "energy_eV": {"r2SCAN": 0.0, "HSE06": 0.0}, "band_offset_shift_eV": {"r2SCAN": 0.37, "HSE06": 0.4}}], "change_in_an_electrons_potential_energy": {"about": "In r²SCAN, with the dopant on that lowest site: the median over the other atoms in slices of 4 Å, against the deep atoms of Ge.", "height_over_the_boundary_A": [-25, -22, -18, -14, -10, -6, -2, 2, 6, 10, 14, 18, 22, 26, 28], "eV": [0.06, 0.04, 0.02, 0.0, -0.03, -0.05, 0.02, 0.26, 0.24, 0.21, 0.18, 0.15, 0.12, 0.09, 0.08]}, "why_null": ["For a shift in sites: the doped cell has a partly filled band or bent bands, so that the shift depends on where it's read."], "structures": {"about": "Cartesian positions in Å, both relaxed in r²SCAN. The doped one has the lowest site at the interface, and began from PET-MAD's relaxed structure. Atoms count from 1.", "cell": [[8.0271, 0.0, 0.0], [0.0, 8.0271, 0.0], [0.0, 0.0, 56.6825]], "boundary_z": 27.61, "clean": ["Ge 1.981 0.001 0.694", "Ge 5.995 4.014 0.694", "Ge 6.045 0.001 0.694", "Ge 2.031 4.014 0.694", "Ge 2.006 2.007 2.114", "Ge 6.020 6.021 2.114", "Ge 2.006 6.021 2.114", "Ge 6.020 2.007 2.114", "Ge 4.013 2.020 3.535", "Ge -0.001 6.034 3.535", "Ge 4.013 6.009 3.535", "Ge -0.001 1.995 3.535", "Ge -0.001 0.001 4.963", "Ge 4.013 4.015 4.963", "Ge 4.013 0.001 4.942", "Ge -0.001 4.015 4.942", "Ge 2.011 0.001 6.373", "Ge 6.024 4.015 6.373", "Ge 6.015 0.001 6.373", "Ge 2.001 4.015 6.373", "Ge 2.006 2.008 7.792", "Ge 6.020 6.022 7.792", "Ge 2.006 6.022 7.792", "Ge 6.020 2.008 7.792", "Ge 4.013 2.010 9.212", "Ge -0.001 6.024 9.212", "Ge 4.013 6.020 9.212", "Ge -0.001 2.007 9.212", "Ge -0.001 0.002 10.633", "Ge 4.013 4.015 10.633", "Ge 4.013 0.002 10.630", "Ge -0.001 4.015 10.630", "Ge 2.006 0.002 12.051", "Ge 6.020 4.015 12.051", "Ge 6.019 0.002 12.051", "Ge 2.005 4.015 12.052", "Ge 2.006 2.009 13.471", "Ge 6.019 6.022 13.471", "Ge 2.006 6.022 13.471", "Ge 6.019 2.009 13.471", "Ge 4.013 2.008 14.891", "Ge -0.001 6.021 14.891", "Ge 4.013 6.023 14.891", "Ge -0.001 2.009 14.891", "Ge -0.001 0.002 16.309", "Ge 4.013 4.015 16.309", "Ge 4.013 0.002 16.312", "Ge -0.001 4.015 16.312", "Ge 2.004 0.002 17.730", "Ge 6.017 4.015 17.730", "Ge 6.021 0.002 17.730", "Ge 2.008 4.015 17.730", "Ge 2.006 2.008 19.150", "Ge 6.019 6.022 19.150", "Ge 2.006 6.022 19.150", "Ge 6.019 2.008 19.150", "Ge 4.013 2.003 20.569", "Ge -0.001 6.017 20.569", "Ge 4.013 6.026 20.569", "Ge -0.001 2.013 20.569", "Ge -0.001 0.001 21.979", "Ge 4.013 4.015 21.979", "Ge 4.012 0.001 22.000", "Ge -0.001 4.015 22.000", "Ge 1.993 0.001 23.407", "Ge 6.007 4.014 23.407", "Ge 6.032 0.001 23.407", "Ge 2.018 4.014 23.407", "Ge 2.006 2.007 24.828", "Ge 6.019 6.021 24.828", "Ge 2.006 6.021 24.828", "Ge 6.019 2.007 24.828", "Ge 4.012 2.032 26.247", "Ge -0.001 6.046 26.247", "Ge 4.012 5.996 26.247", "Ge -0.001 1.982 26.247", "Ga -0.001 0.000 27.627", "Ga 4.013 4.014 27.627", "Ge 4.013 0.000 27.606", "Ge -0.001 4.014 27.606", "As 2.015 0.000 29.082", "As 6.029 4.013 29.082", "As 6.010 0.000 29.082", "As 1.997 4.013 29.082", "Ga 2.006 2.007 30.497", "Ga 6.020 6.020 30.497", "Ga 2.006 6.020 30.497", "Ga 6.019 2.006 30.497", "As 4.013 2.020 31.912", "As -0.001 6.034 31.912", "As 4.013 6.005 31.911", "As -0.001 1.992 31.912", "Ga -0.001 -0.001 33.339", "Ga 4.013 4.013 33.339", "Ga 4.013 -0.001 33.315", "Ga -0.001 4.013 33.315", "As 2.012 -0.001 34.741", "As 6.025 4.013 34.741", "As 6.014 -0.001 34.741", "As 2.001 4.013 34.741", "Ga 2.006 2.006 36.155", "Ga 6.020 6.019 36.155", "Ga 2.006 6.019 36.155", "Ga 6.020 2.006 36.155", "As 4.013 2.007 37.570", "As -0.001 6.021 37.570", "As 4.013 6.017 37.570", "As -0.001 2.004 37.570", "Ga 0.000 -0.001 38.985", "Ga 4.013 4.012 38.985", "Ga 4.013 -0.001 38.982", "Ga 0.000 4.012 38.982", "As 2.007 -0.001 40.398", "As 6.020 4.012 40.398", "As 6.019 -0.001 40.398", "As 2.006 4.012 40.398", "Ga 2.007 2.005 41.812", "Ga 6.020 6.019 41.812", "Ga 2.007 6.019 41.812", "Ga 6.020 2.005 41.812", "As 4.013 2.005 43.226", "As 0.000 6.018 43.226", "As 4.013 6.019 43.226", "As 0.000 2.006 43.226", "Ga 0.000 -0.001 44.639", "Ga 4.013 4.012 44.639", "Ga 4.013 -0.002 44.641", "Ga 0.000 4.012 44.641", "As 2.005 -0.001 46.054", "As 6.019 4.012 46.054", "As 6.022 -0.001 46.054", "As 2.008 4.012 46.054", "Ga 2.007 2.005 47.468", "Ga 6.020 6.019 47.468", "Ga 2.007 6.019 47.468", "Ga 6.020 2.005 47.468", "As 4.013 2.000 48.882", "As 0.000 6.014 48.882", "As 4.013 6.025 48.882", "As 0.000 2.011 48.882", "Ga 0.000 -0.001 50.284", "Ga 4.013 4.013 50.284", "Ga 4.013 -0.001 50.309", "Ga 0.000 4.013 50.309", "As 1.992 -0.001 51.712", "As 6.006 4.013 51.712", "As 6.034 -0.001 51.712", "As 2.021 4.013 51.712", "Ga 2.006 2.006 53.127", "Ga 6.020 6.020 53.127", "Ga 2.006 6.020 53.127", "Ga 6.020 2.006 53.127", "As 4.013 1.998 54.542", "As 0.000 6.011 54.542", "As 4.013 6.029 54.542", "As 0.000 2.016 54.542", "Ga 0.000 0.000 55.997", "Ga 4.013 4.014 55.997", "Ge 4.013 0.000 56.018", "Ge 0.000 4.014 56.018"], "doped": ["Ge 1.981 0.000 0.699", "Ge 5.994 4.014 0.699", "Ge 6.044 0.000 0.699", "Ge 2.031 4.014 0.699", "Ge 2.005 2.010 2.116", "Ge 6.019 6.023 2.116", "Ge 2.006 6.023 2.116", "Ge 6.019 2.010 2.116", "Ge 4.012 2.031 3.533", "Ge -0.001 6.044 3.534", "Ge 4.012 6.019 3.533", "Ge -0.001 2.006 3.534", "Ge -0.001 0.014 4.959", "Ge 4.012 4.028 4.959", "Ge 4.012 0.015 4.937", "Ge -0.001 4.028 4.939", "Ge 2.011 0.024 6.365", "Ge 6.024 4.037 6.366", "Ge 6.014 0.024 6.365", "Ge 2.001 4.037 6.366", "Ge 2.006 2.033 7.783", "Ge 6.018 6.047 7.782", "Ge 2.006 6.047 7.782", "Ge 6.019 2.033 7.783", "Ge 4.012 2.044 9.201", "Ge -0.001 6.059 9.198", "Ge 4.012 6.054 9.200", "Ge -0.001 2.040 9.200", "Ge -0.002 0.038 10.619", "Ge 4.012 4.052 10.618", "Ge 4.012 0.038 10.616", "Ge -0.002 4.054 10.611", "Ge 2.005 0.047 12.035", "Ge 6.021 4.063 12.031", "Ge 6.019 0.047 12.035", "Ge 2.003 4.063 12.031", "Ge 2.002 2.060 13.448", "Ge 6.019 6.069 13.452", "Ge 2.004 6.069 13.452", "Ge 6.021 2.060 13.448", "Ge 4.012 2.075 14.858", "Ge -0.002 6.077 14.871", "Ge 4.012 6.080 14.868", "Ge -0.002 2.066 14.869", "Ge -0.002 0.061 16.285", "Ge 4.012 4.076 16.288", "Ge 4.012 0.073 16.270", "Ge -0.002 4.073 16.292", "Ge 2.013 0.080 17.692", "Ge 6.017 4.082 17.709", "Ge 6.010 0.080 17.692", "Ge 2.007 4.082 17.709", "Ge 2.006 2.075 19.128", "Ge 6.003 6.107 19.106", "Ge 2.021 6.106 19.106", "Ge 6.018 2.075 19.128", "Ge 4.012 2.072 20.550", "Ge -0.002 6.152 20.486", "Ge 4.012 6.084 20.550", "Ge -0.002 2.109 20.547", "Ge -0.002 0.095 21.965", "Ge 4.011 4.073 21.971", "Ge 4.011 0.064 21.975", "Ge -0.002 4.170 21.893", "Ge 2.002 0.008 23.399", "Ge 6.054 4.144 23.339", "Ge 6.020 0.009 23.399", "Ge 1.969 4.144 23.339", "Ge 1.841 2.094 24.688", "Ge 5.989 6.066 24.885", "Ge 2.034 6.066 24.885", "Ge 6.181 2.096 24.688", "Se 4.011 2.816 25.640", "Ge -0.002 6.075 26.263", "Ge 4.012 6.274 26.357", "Ge -0.003 1.937 26.356", "Ga -0.002 -0.068 27.774", "Ga 4.013 4.263 27.720", "Ge 4.012 0.382 27.693", "Ge -0.001 4.022 27.625", "As 2.026 -0.144 29.162", "As 6.033 3.894 29.114", "As 5.998 -0.144 29.163", "As 1.991 3.894 29.114", "Ga 1.987 1.858 30.547", "Ga 6.043 5.901 30.570", "Ga 1.982 5.900 30.570", "Ga 6.037 1.858 30.547", "As 4.012 1.938 31.943", "As -0.001 5.898 32.007", "As 4.012 5.905 31.956", "As -0.001 1.917 31.979", "Ga -0.001 -0.097 33.384", "Ga 4.012 3.920 33.387", "Ga 4.012 -0.087 33.347", "Ga -0.001 3.905 33.414", "As 2.014 -0.087 34.783", "As 6.012 3.919 34.808", "As 6.010 -0.087 34.783", "As 2.013 3.919 34.808", "Ga 2.011 1.913 36.209", "Ga 6.015 5.938 36.202", "Ga 2.009 5.938 36.202", "Ga 6.013 1.913 36.209", "As 4.012 1.922 37.626", "As -0.001 5.946 37.611", "As 4.012 5.944 37.619", "As -0.001 1.924 37.615", "Ga -0.001 -0.077 39.028", "Ga 4.012 3.938 39.027", "Ga 4.012 -0.079 39.035", "Ga -0.001 3.938 39.020", "As 2.003 -0.069 40.443", "As 6.021 3.946 40.437", "As 6.021 -0.069 40.443", "As 2.004 3.946 40.437", "Ga 2.005 1.943 41.848", "Ga 6.020 5.954 41.850", "Ga 2.004 5.954 41.850", "Ga 6.020 1.943 41.848", "As 4.012 1.950 43.261", "As -0.001 5.962 43.264", "As 4.012 5.963 43.261", "As -0.001 1.952 43.262", "Ga -0.001 -0.054 44.670", "Ga 4.012 3.960 44.670", "Ga 4.012 -0.054 44.671", "Ga -0.001 3.959 44.675", "As 2.004 -0.045 46.084", "As 6.017 3.968 46.085", "As 6.020 -0.045 46.084", "As 2.008 3.968 46.085", "Ga 2.006 1.964 47.494", "Ga 6.019 5.978 47.493", "Ga 2.006 5.978 47.493", "Ga 6.019 1.964 47.494", "As 4.012 1.967 48.907", "As -0.001 5.981 48.906", "As 4.012 5.992 48.907", "As -0.001 1.979 48.906", "Ga -0.001 -0.031 50.303", "Ga 4.012 3.983 50.303", "Ga 4.012 -0.031 50.329", "Ga -0.001 3.983 50.328", "As 1.991 -0.022 51.730", "As 6.005 3.992 51.730", "As 6.034 -0.022 51.730", "As 2.020 3.992 51.730", "Ga 2.006 1.988 53.140", "Ga 6.019 6.001 53.140", "Ga 2.006 6.001 53.140", "Ga 6.019 1.988 53.140", "As 4.012 1.987 54.553", "As -0.001 6.001 54.553", "As 4.012 6.019 54.553", "As -0.001 2.006 54.553", "Ga -0.001 -0.007 56.004", "Ga 4.012 4.006 56.004", "Ge 4.012 -0.007 56.026", "Ge -0.001 4.006 56.025"]}, "notes_on_the_results": {"warnings": ["A form of the main sites' sort that r²SCAN puts up to 0.2 eV lower was set aside, in which an atom beside Se bonds to one beside its copy in the next cell. Where such forms were tried in a wider cell of bulk-like Si, they didn't survive.", "The lowest site is interstitial or distorted, so its shift may be mostly its own dipole's, which a like site that points the other way would reverse."]}, "run_times": ["r²SCAN relaxation in our DFT code, 17 runs (160 atoms): 316 to 1,348 s each on 16 vCPUs (AMD EPYC).", "search of the dopant's sites with the learned potential PET-MAD (160 atoms): 347 s on 16 vCPUs (AMD EPYC).", "r²SCAN single point in our DFT code, 9 runs (160 atoms): 247 to 666 s each on 32 vCPUs (AMD EPYC).", "HSE06 single point in our DFT code, 6 runs (160 atoms): 139 to 226 s each on 32 vCPUs (AMD EPYC).", "r²SCAN single point in our DFT code, 6 runs (160 atoms): 88 to 191 s each on 16 vCPUs (AMD EPYC).", "r²SCAN relaxation in our DFT code, 4 runs (320 atoms): 435 to 627 s each on 32 vCPUs (AMD EPYC).", "r²SCAN single point in our DFT code, 4 runs (320 atoms): 716 to 1,145 s each on 60 vCPUs (Intel Xeon).", "r²SCAN band edges of a bulk crystal in our DFT code, 4 runs (2 atoms): 4 to 8 s each on 16 vCPUs (AMD EPYC).", "HSE06 band edges of a bulk crystal in our DFT code, 2 runs (2 atoms): 6 to 7 s each on 16 vCPUs (AMD EPYC)."]}